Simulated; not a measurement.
{"formula": "CuIn", "space_group": "P6/mmm", "property": "relaxed structure and formation energy", "method": {"name": "r²SCAN", "program": "dft", "known_error": "On alloys and other crystals with few anions or none in our tests, it missed measured formation enthalpies by 0.05 eV per atom and volumes by 1.5% on average. Its competing phases and elements may have used one too. Put on one zero, their energies agreed within 0.13 meV per atom in nine of ten, but about one magnetic run in fifty ended in another state."}, "notes": ["A learned potential took the relaxation's first steps, and DFT finished it. No distortion of lower symmetry was looked for, except any that an order of spins or orbitals brings, so the crystal may be unstable against one.", "The hull is built from a list of measured and predicted phases of these elements, in the same method. Most of those were relaxed by a learned potential and then loosely by DFT, which in a few left the potential's cell as it was.", "In our tests the cohesive energies of 22 transition metals missed by 0.4 eV per atom on average, and a compound carries its elements' errors in proportion.", "The states at the Fermi level are averaged over about 0.1 eV.", "A label such as In1 counts that element's sites, in the structure's order.", "The formation energy is relative to fcc Cu and tetragonal In."], "structure": {"cell": {"a": 5.317, "c": 4.5}, "sites": [["Cu", "3f", 0.5, 0, 0], ["In", "1a", 0, 0, 0], ["In", "2d", "1/3", "2/3", 0.5]], "relaxed_in": "r²SCAN", "before_relaxation": {"source": "a calculated one from the Alexandria database", "space_group": "P6/mmm", "cell": {"a": 5.386, "c": 4.578}, "sites": [["Cu", "3f", 0.5, 0, 0], ["In", "1a", 0, 0, 0], ["In", "2d", "1/3", "2/3", 0.5]]}}, "values": {"formation_energy_eV_per_atom": -0.061, "energy_above_hull_meV_per_atom": 0, "cohesive_energy_eV_per_atom": 3.21, "band_gap_eV": 0.0, "states_at_fermi_level_per_eV_per_atom": 0.32, "unenhanced_sommerfeld_coefficient_mJ_per_K2_per_mol_of_atoms": 0.77, "density_g_per_cm3": 8.07, "volume_Å3_per_atom": 18.36, "magnetic_order": "none", "dimensions_of_bonding": 3, "is_polar": false, "nearest_neighbours_Å": {"Cu–Cu": 2.66, "Cu–In": 2.66}, "neighbours": {"Cu": "4 Cu at 2.66 Å and 6 In (2 at 2.66 and 4 at 2.72 Å)", "In1": "6 Cu at 2.66 Å", "In2": "6 Cu at 2.72 Å and 3 In at 3.07 Å"}, "lowest_mixture_of_other_formulas": [{"formula": "Cu10In7", "space_group": "C2/m", "share_of_atoms": 0.654, "formation_energy_eV_per_atom": -0.051, "structure_is_from": "the Materials Project"}, {"formula": "CuIn2", "space_group": "Fm-3m", "share_of_atoms": 0.346, "formation_energy_eV_per_atom": -0.078, "structure_is_by_analogy": true}], "energy_above_that_mixture_meV_per_atom": -1}, "notes_on_the_results": {"notes": ["Learned potentials relaxed some other structures of this formula and put them higher, and DFT didn't calculate them, so one may still be lower. The nearest are in space groups C2/m and P6_3/mmc, and are estimated to lie about 30 and 75 meV per atom higher.", "The relaxed crystal is itself among the listed phases, one from Alexandria.", "No lower state came from starting with parallel spins."]}, "run_times": {"relaxation_and_ground_state": ["The learned potential PET-MAD, first guess at the structure, which DFT may not use (6 atoms): 10 s on 4 vCPUs (AMD EPYC).", "r²SCAN single point, 5 runs (6 atoms): from 5 s (392 k-points, light settings) to 10 s (1,100 k-points) on 4 vCPUs (AMD EPYC), summing to 34 s.", "r²SCAN relaxation (6 atoms, 441 k-points, 5 steps): 10 s on 4 vCPUs (AMD EPYC).", "r²SCAN single point with band energies (6 atoms, 576 k-points, bands at 182 k-points): 9 s on 4 vCPUs (AMD EPYC).", "Together these used 4.2 vCPU-minutes."]}}